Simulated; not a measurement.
{"formula": "BaSiF6", "space_group": "R-3m", "property": "dielectric response", "method": {"name": "r²SCAN perturbation theory, at 0 K", "program": "dft", "known_error": "In our tests against measurements, in r²SCAN, electronic permittivities of main-group and closed-shell compounds were typically 4% too high (65 crystals), and static ones under 20 were 4% off (85, mostly measured at room temperature)."}, "notes": ["The indices and the reflectance, at normal incidence, hold well below the gap and above the vibrations, and the polarisability is by Clausius and Mossotti's relation. A single permittivity is a mean over directions, and the single index and the reflectance follow from the mean electronic permittivity. The principal indices are listed lowest first, and the birefringence is their spread.", "Tensors have x along a and y in the plane of a and b, and a Born tensor is that of the atom at its site's listed position, with a row for each direction of the field.", "The listed frequencies are harmonic, at Γ and transverse, with each degenerate set given once, and a negative one is imaginary. Stability away from Γ wasn't calculated.", "The remaining notes are on the crystal's structure and ground state.", "The gap of a halide in r²SCAN is typically 25 to 35% too narrow, by our tests."], "caution": "Some of these results are doubtful; see the notes after them.", "values": {"static_permittivity": 7.32, "electronic_permittivity": 2.16, "ionic_permittivity": 5.16, "refractive_index": 1.47, "principal_refractive_indices": [1.462, 1.462, 1.487], "birefringence": 0.025, "reflectance_below_the_gap": 0.036, "electronic_polarisability_Å3_per_formula_unit": 6.96, "static_permittivity_tensor": [[7.45, 0, 0], [0, 7.45, 0], [0, 0, 7.07]], "electronic_permittivity_tensor": [[2.14, 0, 0], [0, 2.14, 0], [0, 0, 2.21]], "born_charges_e": [{"site": "Ba", "mean": 2.69, "tensor": [[2.67, 0, 0], [0, 2.67, 0], [0, 0, 2.74]]}, {"site": "Si", "mean": 3.6, "tensor": [[3.48, 0, 0], [0, 3.48, 0], [0, 0, 3.83]]}, {"site": "F", "mean": -1.05, "tensor": [[-1.19, 0.3, -0.18], [0.3, -0.85, 0.1], [-0.19, 0.11, -1.09]]}], "infrared_active_frequencies_cm-1": [110, 139, 284, 455, 495, 703, 715], "permittivity_that_each_adds": [2.99, 1.34, 0.02, 0.1, 0.07, 0.43, 0.21], "other_optical_frequencies_cm-1": [-24, 134, 281, 401, 403, 483, 666], "highest_polar_longitudinal_frequency_cm-1": 823}, "structure": {"cell": {"a": 7.199, "c": 6.98}, "sites": [["Ba", "3a", 0, 0, 0], ["Si", "3b", 0, 0, 0.5], ["F", "18h", 0.1099, 0.8901, 0.643]], "relaxed_in": "r²SCAN", "starting_structure": "a measured one from the Crystallography Open Database"}, "ground_state": {"method": "r²SCAN", "program": "dft", "energy_above_hull_meV_per_atom": 0, "magnetic_order": "none"}, "notes_on_the_results": {"notes": ["Of the 5.16 that the ions add to the mean permittivity, 2.99 comes from the vibration at 110 cm⁻¹ (kinetic energy 50% Ba and 42% F), 1.34 from that at 139 cm⁻¹ (50% Ba and 44% F) and 0.43 from that at 703 cm⁻¹ (59% Si and 41% F).", "The lowest optical vibration's kinetic energy is 100% F, and the highest one's 63% Si and 37% F.", "The lowest frequency is too near zero to tell whether the crystal would distort, since for such a vibration a real one under 29 cm⁻¹ can't be told from an imaginary one.", "The structure's symmetry forbids piezoelectricity."]}, "run_times": {"this_property": ["r²SCAN DFPT Γ-point phonons, permittivity and Born charges with their ground state (8 atoms, 100 k-points): 20 s on 16 vCPUs (AMD EPYC)."]}}